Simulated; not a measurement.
{"formula": "RaSrBiAt", "space_group": "R3m", "property": "refractive index and optical absorption", "method": {"name": "r²SCAN+rVV10 by independent particles, moved to HSE06's gap, without excitons, local fields, phonons or spin–orbit coupling", "program": "dft", "known_error": "In our test on PbTe, whose gap spin–orbit coupling nearly closes, this method falsely made it a solar cell of 28% efficiency."}, "notes": ["If p, d or f levels of Bi and At form a band edge, spin–orbit coupling mixes them, which can shrink the spread between polarisations.", "The onsets share the error of HSE06's gap. In our tests on 56 compounds of Tl, Pb or Bi, HSE06 without spin–orbit coupling missed the measured gap by 0.5 eV on average, and was usually too wide.", "The remaining notes are on the crystal's structure and ground state.", "Nearly all the compounds of At and Ra from which the hull is built are copies of like elements' compounds, so a missing competing phase is likelier than usual.", "Spin–orbit coupling, left out unless a result names it, is strong in At. In our r²SCAN tests it raised four astatides' formation energies by 0.2 eV per At atom, lowered KAtF₄'s by as much, and narrowed the astatides' gaps by up to 0.9 eV.", "The ground state's two gaps alone don't show whether spin–orbit coupling has inverted the bands.", "Without spin–orbit coupling, the gap in r²SCAN+rVV10 of a compound of Pb, Bi or Po can be far wider than the real one, as it is in PbTe and Bi₂Te₃.", "With spin–orbit coupling a gap in r²SCAN+rVV10 is usually too narrow, unless the bands are inverted, so it needn't be nearer the real one than the gap without."], "caution": "Some of these results are doubtful; see the notes after them.", "structure": {"cell": {"a": 5.093, "c": 24.869}, "sites": [["Ra", "3a", 0, 0, 0], ["Sr", "3a", 0, 0, 0.4756], ["Bi", "3a", 0, 0, 0.7454], ["At", "3a", 0, 0, 0.2321]], "relaxed_in": "r²SCAN+rVV10", "starting_structure": "a guess, made by putting other elements into another crystal's structure, with its cell estimated from like compounds, by learned potentials and a fit to DFT's volumes"}, "values": {"refractive_index_at_long_wavelengths": 2.67, "electronic_permittivity": 7.12, "refractive_index_at_589_nm": 3.09, "refractive_index_at_589_nm_by_polarisation": {"across c": 3.06, "along c": 3.16}, "birefringence_at_long_wavelengths": 0.04, "birefringence_at_589_nm": 0.094, "abbe_number": null, "onset_of_direct_absorption_at_1_per_μm_eV": 1.27, "onset_above_band_gap_eV": 0.08, "onset_of_direct_absorption_at_10_per_μm_eV": 1.88, "direct_absorption_at_589_nm_per_μm": 15, "efficiency_of_an_ideal_solar_cell_0.5_μm_thick_by_direct_absorption_percent": 29.8}, "ground_state": {"method": "r²SCAN+rVV10", "program": "dft", "energy_above_hull_meV_per_atom": 18, "magnetic_order": "none"}, "notes_on_the_results": {"notes": ["Spin–orbit coupling takes much of HSE06's gap, so this spectrum, which lacks it, may be far from the real one.", "Every transition is moved up by 0.13 eV, which makes the least direct gap 1.19 eV, as in HSE06. That is also its band gap.", "The transition across r²SCAN+rVV10's least direct gap, at Γ, is allowed: its Kane energy 2|p|²/m is 3.61 eV, as a mean over polarisations (5.4 across c and 0.00 along c). That is summed over the 2 transitions within about 0.03 eV of the lowest.", "Some polarisation reaches 1 per μm at 1.23 eV, and at 1.73 eV all of them do, a spread of 0.50 eV. By axis, it is first reached at 1.23 eV across c and 1.73 eV along c.", "Up to 8 eV, the mean ε₂, smoothed by 0.1 eV, has 6 peaks, of which the lowest in energy and the most prominent are 4.4 at 2.2 eV, 9.0 at 3.2 eV, 7.1 at 3.9 eV and 6.7 at 4.8 eV.", "Light of 589 nm lies above the direct gap, so the index there is the real part of a complex one, which we haven't tested and which can change fast with the wavelength. The mean index doesn't rise from 656 nm to 486, where it is 3.16 and 2.91, so it has no Abbe number.", "Sunlight (AM1.5G) offers 40.5 mA/cm² above the band gap of 1.19 eV, of which a film 500 nm thick on a mirror, with no reflection at its front, absorbs 36.2. With only the radiative loss of a perfect absorber with that gap, a film's efficiency would be 29.8%.", "Spin–orbit coupling, which is left out, narrows the least direct gap by 0.56 eV, and may move the onsets by as much. A solar cell's efficiency could be far from this one.", "Spin–orbit coupling may invert these bands, which would make this spectrum's edge false."]}, "run_times": {"this_property": ["HSE06 single point with band energies (4 atoms, 108 k-points, bands at 3 k-points): 44 s on 16 vCPUs (Intel Xeon).", "r²SCAN+rVV10 single point with independent-particle optics, 2 runs (4 atoms, 108 k-points): 34 s (1 k-point for the optics, 19 empty bands) and 7.4 min (41 empty bands, k·p interpolation between the k-points) on 4 vCPUs (Intel Xeon).", "Together these used 44 vCPU-minutes."]}}